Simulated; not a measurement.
{"formula": "Ca3Si2P4", "space_group": "P2_1/c", "property": "band gap", "method": {"name": "HSE06, without phonons or spin–orbit coupling, but for the values that name the coupling", "program": "dft", "known_error": "In our tests on 150 semiconductors to which it gave 1 to 4 eV, HSE06 missed the measured gap by 0.3 eV on average, and was up to about 1 eV too narrow in ionic ones."}, "notes": ["Coordinates of k are in the reciprocal axes of the conventional cell."], "structure": {"cell": {"a": 7.092, "b": 17.241, "c": 6.931, "beta": 111.77}, "sites": [["Ca", "4e", 0.2168, 0.1837, 0.012], ["Ca", "4e", 0.256, 0.0623, 0.5117], ["Ca", "4e", 0.2613, 0.5581, 0.5046], ["Si", "4e", 0.212, 0.6282, 0.0287], ["Si", "4e", 0.316, 0.7416, 0.9145], ["P", "4e", 0.0102, 0.5615, 0.7563], ["P", "4e", 0.0453, 0.686, 0.2216], ["P", "4e", 0.4927, 0.5681, 0.2389], ["P", "4e", 0.4992, 0.6994, 0.7234]], "relaxed_in": "r²SCAN", "starting_structure": "a calculated one from the Materials Project"}, "values": {"band_gap_eV": 1.53, "gap_type": "direct", "valence_top_at": "Γ", "conduction_bottom_at": "Γ", "least_direct_gap_eV": 1.53, "band_gap_with_spin_orbit_eV": 1.53}, "ground_state": {"method": "r²SCAN", "program": "dft", "energy_above_hull_meV_per_atom": 0, "band_gap_eV": 1.14, "magnetic_order": "none"}, "notes_on_the_results": {"notes": ["The conduction bands are as low at the zone-boundary point k = (0.5, 0, −0.5), to within 0.01 eV.", "Spin–orbit coupling doesn't change the gap in r²SCAN on this structure, and so is taken not to change HSE06's."]}, "run_times": {"this_property": ["HSE06 single point (36 atoms, 12 k-points): 22 s on 32 vCPUs (AMD EPYC).", "r²SCAN+SOC single point with band energies (36 atoms, 12 k-points, with a search for the band edges over many further k-points): 33 s on 16 vCPUs (AMD EPYC).", "Together these used 21 vCPU-minutes.", "Of these, the runs added for a study of the band edges with spin–orbit coupling (methods run: r²SCAN+SOC) used 8.8 vCPU-minutes.", "A calculation may also rest on runs that weren't added for it."]}}